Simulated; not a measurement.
{"formula": "KBaVO4", "space_group": "Pnma", "property": "orbital make-up of the electronic states", "method": {"name": "r²SCAN, with Löwdin's projections of the states", "program": "our DFT code", "known_error": "In our tests on 61 crystals, our DFT code and VASP agreed within 0.05 eV on a centre and 1 point on a share nine times in ten, but another choice of orbitals often changes a share by 10 to 60% of itself, and typically moves a centre by 0.1 eV, or by 0.3 for an early metal's d and 0.7 for a metal's p."}, "notes": ["Our DFT code projects the states on free atoms' orbitals, made orthogonal by Löwdin's method, and our own script averages over energy, so counts and shares are approximate.", "A shell's centre is the mean energy of the middle 80% of its filled states, over all its element's atoms, and its marks are the means around their 10% and 90% points. Its count includes its share of the bonds, so a formally empty shell has one too.", "What a shell has below the lowest energy that is counted, as in the 2s bands of N, O and F, is left out, so its count can be short.", "Energies are from the valence-band top, and states are counted down to −12 eV, or −17 for K 3p and Ba 5p. A shell may have gaps between its marks, so its centre is a mean and needn't be a level. Weight in a distant band can pull a mark far out, and the centre too.", "The shares of the highest filled and the lowest empty state are means over any states that are degenerate with them. Those within 0.3 eV can differ, since a flatter band nearby can outweigh that state.", "The rest of the states lies in shells that aren't named, such as most elements' outer s, or in no orbital, as between the atoms. Most metals' empty p shells aren't projected on, so their neighbours' counts and shares take in part of that weight.", "The empty d shell of Ba is projected on for the shares, and not for the counts.", "The d shell of Ba is wide enough to take in part of the neighbours' states, so its weight in the filled states can be too high.", "These states are calculated without spin–orbit coupling, which would split Ba 5p.", "The remaining notes are on the crystal's structure and ground state.", "In a chromate or an alkali metal's vanadate, the gap in r²SCAN can be too wide, as four were by 15 to 23% in our tests."], "values": {"filled_shells": {"K 3p": {"electrons_per_atom": 6.0, "centre_eV": -11.68, "lower_mark_eV": -11.8, "upper_mark_eV": -11.6}, "Ba 5p": {"electrons_per_atom": 5.9, "centre_eV": -9.87, "lower_mark_eV": -10.0, "upper_mark_eV": -8.9}, "V 3d": {"electrons_per_atom": 3.0, "centre_eV": -2.54, "lower_mark_eV": -2.9, "upper_mark_eV": -2.2}, "O 2p": {"electrons_per_atom": 5.0, "centre_eV": -1.5, "lower_mark_eV": -2.7, "upper_mark_eV": -0.3}}, "shares_within_0.3_eV_of_the_valence_band_top_percent": {"O 2p": 97, "Ba 5d": 1, "the rest": 2}, "shares_within_0.3_eV_of_the_conduction_band_bottom_percent": {"V 3d": 67, "O 2p": 25, "Ba 5d": 3, "the rest": 4}, "shares_of_the_highest_filled_state_percent": {"O 2p": 99, "the rest": 1}, "shares_of_the_lowest_empty_state_percent": {"V 3d": 66, "O 2p": 24, "Ba 5d": 5, "the rest": 5}}, "structure": {"cell": {"a": 7.772, "b": 5.887, "c": 10.393}, "sites": [["K", "4c", 0.1607, 0.25, 0.0768], ["Ba", "4c", 0.4932, 0.25, 0.8051], ["V", "4c", 0.2304, 0.25, 0.4177], ["O", "4c", 0.0114, 0.25, 0.4238], ["O", "4c", 0.308, 0.25, 0.5726], ["O", "8d", 0.2015, 0.5104, 0.8398]], "relaxed_in": "r²SCAN", "starting_structure": "a measured one from the Crystallography Open Database"}, "ground_state": {"method": "r²SCAN", "program": "our DFT code", "energy_above_hull_meV_per_atom": 0, "magnetic_order": "none"}, "notes_on_the_results": {"notes": ["The highest energy at which K 3p holds most of the states is −11.57 eV, and the next band begins 1.50 eV above that. The highest energy at which Ba 5p holds most of the states is −9.67 eV, and the next band begins 6.60 eV above that."]}, "run_times": {"this_property": ["Our DFT code, r²SCAN single point with density of states, 2 runs (28 atoms, 60 k-points, 420-point k-mesh for the density of states): 53 to 63 s each on 16 vCPUs (AMD EPYC).", "Of these, the runs added for the analysis of the shells (methods run: r²SCAN) used 17 vCPU-minutes.", "Of these, the runs added for the analysis of the band edges (methods run: r²SCAN) used 14 vCPU-minutes.", "A calculation may also rest on runs that weren't added for it."]}}